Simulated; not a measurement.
{"material": "amorphous SiO₂/largely crystalline HfO₂ with an oxide layer of 75% Ag and 25% Ti", "family": "dipole layers between amorphous silica and largely crystalline hafnia", "design": {"dopant": "Ag", "codopant": "Ti", "share": 25}, "added_cations_1e14_per_cm2": {"Ag": 5.44, "Ti": 1.81}, "method": "Learned potentials made this structure. NEP89 quenched the two films, and PET-MAD relaxed them, and then, with every mass set to 25 u, melted the middle of the stack at 5000 K, held it at 3200 K for 4.5 ps, cooled it to 1400 K in 9 ps and then to 100 K, and relaxed it. r²SCAN at 500 eV (PAW, Γ point, dipole correction) then relaxed it for up to 12 steps, towards 0.12 eV/Å. Atoms tagged 0 stayed where the potentials put them, and those tagged 2 moved as one body. The undoped stacks' and crystalline oxides' values were calculated beforehand in the DFT code, with the same PAW files. A threshold shift is the vacuum step of a blank, which is the same stack with a layer of HfO₂, less this stack's.", "check_against_measurements": "This method missed its check: for six elements, differences between mean shifts were 0.32 V off, where 0.25 was allowed and predicting no change gives 0.44. That supports a large change's direction, and not its size. The other quantities are unchecked. No measured shift was compared for Ag. Measured with Ti alone, in other stacks: about +0.25 V for 1 nm of its oxide (Maeng et al., Applied Physics Letters 96, 082905, 2010).", "limits": "There is no silicon channel, gate metal or fixed charge, and the layer was put at the interface by hand. The potentials have no explicit long-range electrostatics. PET-MAD's energies favour large dipoles more than r²SCAN's do, so it probably exaggerates differences between layers. The slab's free faces can set its gap. The melt's height is fixed by an assumed volume for each oxide, which the added thickness mostly repeats.", "note": "This is one small glass. Its step scatters from glass to glass by 0.6 to 1.2 V, depending on the layer, so only the mean of many is a prediction. A state's shares are as the DFT code divides it among the atoms, and another division would give other shares.", "zero_of_the_shifts": "The blank only adds HfO₂ to HfO₂, which should shift nothing, yet its vacuum step lies 0.26 ± 0.05 V from that of the stack with no layer, for an unknown cause. So the zero of these shifts is unsure by about that much, and those from the blank were mostly more negative than the measured ones.", "threshold_shift_of_all_cells_V": {"mean": -0.882, "standard_error": 0.079, "cells": 122, "mean_from_the_stack_with_no_layer": -0.603}, "r2SCAN": {"vacuum_step_hafnia_less_silica_eV": -1.062, "slab_gap_eV": 2.511, "highest_filled_state_shares": {"O": 0.38, "Si": 0.02, "Hf": 0.0, "Ti": 0.01, "Ag": 0.59}, "lowest_empty_state_shares": {"O": 0.42, "Si": 0.03, "Hf": 0.05, "Ti": 0.02, "Ag": 0.48}, "threshold_shift_V": -0.353, "largest_force_left_eV_per_angstrom": 0.542, "dopants": {"Ag": {"effective_coordination_number": 4.05, "oxygen_bond_angstrom": 2.383, "share_of_its_oxygens_on_Si": 0.57, "share_of_its_oxygens_on_Hf": 0.52}, "Ti": {"effective_coordination_number": 4.62, "oxygen_bond_angstrom": 1.891, "share_of_its_oxygens_on_Si": 0.12, "share_of_its_oxygens_on_Hf": 0.75}}, "Si_O_Si_bridges": 43, "oxygens_on_one_Si": 10, "O_O_bonds": 0}, "structure_from_the_learned_potentials": {"cell_angstrom": [10.5, 10.5, 29.0], "elements": "O O O O O Si Si O Si Si Si O Si Si O O O Si O Si Si O O Si Si Si O O O O O Si O O O O O O O O Si O O O Si O O O O O O O O Si O O O Si Si O Si Si Si O Si O Si O O O O O Hf O O O Hf O Hf O O O O O O O Hf O O O Hf Hf O O O O Hf O O O O O O Hf Hf O Hf O Hf O O Hf O O Hf Hf O O Hf O Hf O Hf O Hf O Hf O O Hf O Hf O O Hf O O O O O O O Hf Hf Ti O Ag Ag O Ti O Ag O Ag Ag O Ag O O", "tags": "101011000000111100101101001100010011001110100001010111001011010010110110211222221212112212212221212111111112222111222112211211122212121221211211111111111111111", "positions_angstrom": [[10.126, 7.731, 11.429], [6.463, 9.793, 5.488], [9.771, 7.485, 14.14], [7.145, 3.904, 5.869], [5.82, 5.254, 12.663], [9.397, 0.771, 9.277], [5.062, 9.721, 6.326], [4.737, 3.018, 6.412], [2.286, 0.317, 6.406], [1.471, 7.931, 7.675], [6.609, 5.971, 8.761], [3.157, 4.156, 8.142], [2.103, 5.654, 12.123], [9.856, 6.721, 12.696], [1.284, 8.192, 9.298], [3.164, 4.607, 12.772], [5.326, 6.929, 8.387], [5.747, 4.28, 6.604], [2.547, 7.103, 12.708], [3.699, 2.698, 7.602], [0.519, 8.821, 10.625], [4.851, 3.417, 11.06], [3.79, 0.089, 5.77], [4.704, 4.094, 12.524], [8.681, 3.822, 6.437], [6.807, 9.943, 8.755], [10.07, 10.025, 10.097], [6.486, 7.699, 12.196], [4.597, 8.189, 6.216], [6.177, 4.528, 8.155], [0.676, 4.201, 8.781], [3.968, 2.234, 10.358], [8.748, 3.639, 8.057], [8.982, 10.395, 5.549], [0.552, 5.571, 12.646], [6.803, 5.93, 10.331], [1.889, 9.407, 7.117], [8.011, 6.479, 8.041], [9.846, 2.144, 9.96], [7.756, 0.679, 9.251], [2.128, 4.236, 9.437], [4.516, 2.015, 8.821], [5.889, 10.055, 12.734], [9.978, 0.842, 7.765], [9.97, 1.032, 6.149], [5.452, 10.163, 7.865], [8.366, 7.775, 5.726], [2.449, 2.872, 10.259], [2.732, 6.909, 7.422], [1.686, 9.33, 11.672], [0.962, 0.732, 5.542], [3.525, 9.267, 13.842], [3.926, 0.84, 11.091], [2.984, 8.641, 12.439], [9.45, 2.54, 5.79], [2.49, 1.681, 7.279], [8.359, 6.052, 12.62], [7.912, 9.303, 6.067], [5.746, 8.983, 11.577], [6.367, 9.196, 10.092], [9.066, 6.73, 6.781], [6.903, 6.189, 11.908], [4.341, 6.862, 7.077], [4.889, 5.607, 6.172], [5.169, 9.124, 18.232], [9.337, 5.275, 6.099], [9.714, 3.694, 9.383], [4.173, 8.574, 11.317], [0.046, 7.358, 7.111], [2.244, 5.488, 10.495], [9.21, 4.554, 10.584], [7.828, 9.237, 7.701], [9.568, 9.364, 21.972], [9.215, 4.046, 17.91], [4.446, 7.604, 18.153], [0.181, 0.615, 21.692], [6.899, 7.614, 23.063], [5.748, 2.364, 23.502], [4.309, 2.363, 21.983], [2.94, 9.356, 23.445], [4.255, 9.752, 19.464], [0.496, 5.865, 23.508], [9.506, 5.364, 15.833], [5.749, 5.868, 23.502], [7.845, 3.303, 14.302], [9.041, 2.349, 19.801], [6.9, 4.115, 23.068], [2.939, 5.859, 23.456], [1.71, 9.238, 19.531], [0.181, 4.113, 21.696], [9.565, 2.365, 21.975], [2.608, 7.483, 19.269], [2.903, 0.613, 21.497], [5.428, 4.113, 21.686], [2.94, 2.355, 23.461], [1.477, 5.815, 19.555], [9.567, 5.865, 21.971], [3.945, 2.26, 19.556], [0.496, 2.362, 23.512], [6.718, 6.053, 16.672], [6.225, 3.897, 18.917], [6.784, 0.691, 14.853], [6.736, 8.956, 18.749], [5.26, 2.459, 17.858], [0.144, 2.269, 17.999], [6.981, 3.023, 16.61], [0.146, 5.72, 17.934], [5.43, 7.611, 21.677], [4.311, 5.861, 21.982], [2.906, 7.601, 21.496], [8.187, 2.368, 23.44], [8.18, 7.656, 19.338], [6.998, 8.361, 15.031], [4.008, 5.781, 19.861], [1.648, 7.61, 23.081], [1.646, 4.11, 23.088], [8.156, 4.114, 21.483], [1.523, 7.192, 17.465], [5.392, 5.71, 18.183], [8.156, 0.619, 21.483], [6.897, 0.615, 23.066], [9.408, 5.913, 19.733], [2.509, 0.611, 19.388], [8.187, 9.365, 23.433], [2.655, 4.06, 19.31], [1.38, 2.374, 19.72], [8.097, 0.519, 19.357], [2.904, 4.102, 21.504], [0.497, 9.362, 23.509], [4.313, 9.361, 21.974], [1.269, 4.056, 17.735], [1.648, 0.611, 23.084], [9.126, 7.445, 17.513], [0.184, 7.615, 21.687], [8.033, 4.277, 19.466], [5.748, 9.364, 23.495], [8.188, 5.868, 23.435], [9.178, 9.325, 19.904], [8.158, 7.612, 21.48], [6.386, 1.079, 18.692], [6.875, 6.14, 19.516], [5.426, 0.615, 21.681], [5.565, 9.625, 14.746], [8.228, 6.98, 15.759], [8.711, 3.652, 15.888], [5.022, 9.705, 16.747], [3.358, 9.919, 9.424], [8.693, 0.259, 15.813], [1.634, 0.926, 17.642], [6.206, 2.399, 14.988], [9.995, 2.443, 16.011], [1.111, 7.58, 15.344], [5.022, 2.985, 13.637], [3.744, 1.095, 13.319], [0.391, 9.363, 17.444], [4.02, 4.264, 17.747], [8.668, 3.494, 12.335], [9.37, 0.604, 17.863], [4.729, 1.965, 16.033]]}, "structure_after_r2SCAN": {"cell_angstrom": [10.5, 10.5, 29.0], "elements": "O O O O O Si Si O Si Si Si O Si Si O O O Si O Si Si O O Si Si Si O O O O O Si O O O O O O O O Si O O O Si O O O O O O O O Si O O O Si Si O Si Si Si O Si O Si O O O O O Hf O O O Hf O Hf O O O O O O O Hf O O O Hf Hf O O O O Hf O O O O O O Hf Hf O Hf O Hf O O Hf O O Hf Hf O O Hf O Hf O Hf O Hf O Hf O O Hf O Hf O O Hf O O O O O O O Hf Hf Ti O Ag Ag O Ti O Ag O Ag Ag O Ag O O", "tags": "101011000000111100101101001100010011001110100001010111001011010010110110211222221212112212212221212111111112222111222112211211122212121221211211111111111111111", "positions_angstrom": [[10.048, 7.653, 11.346], [6.463, 9.793, 5.488], [9.93, 7.234, 14.069], [7.145, 3.904, 5.869], [5.787, 5.171, 12.672], [9.396, 0.785, 9.28], [5.062, 9.721, 6.326], [4.737, 3.018, 6.412], [2.286, 0.317, 6.406], [1.471, 7.931, 7.675], [6.609, 5.971, 8.761], [3.157, 4.156, 8.142], [2.144, 5.46, 12.059], [9.891, 6.583, 12.581], [1.261, 8.179, 9.289], [3.174, 4.426, 12.778], [5.326, 6.929, 8.387], [5.747, 4.28, 6.604], [2.587, 6.926, 12.567], [3.699, 2.698, 7.602], [0.468, 8.773, 10.605], [4.842, 3.343, 11.043], [3.79, 0.089, 5.77], [4.742, 3.911, 12.562], [8.681, 3.822, 6.437], [6.807, 9.943, 8.755], [10.068, 10.033, 10.106], [6.327, 7.697, 12.245], [4.597, 8.189, 6.216], [6.177, 4.528, 8.155], [0.676, 4.201, 8.781], [3.934, 2.182, 10.354], [8.748, 3.639, 8.057], [8.982, 10.395, 5.549], [0.559, 5.421, 12.466], [6.776, 5.975, 10.348], [1.889, 9.407, 7.117], [8.011, 6.479, 8.041], [9.828, 2.181, 9.946], [7.756, 0.679, 9.258], [2.134, 4.179, 9.41], [4.516, 2.015, 8.821], [5.763, 10.116, 12.644], [9.978, 0.842, 7.765], [9.97, 1.032, 6.149], [5.452, 10.163, 7.865], [8.366, 7.775, 5.726], [2.414, 2.806, 10.219], [2.732, 6.909, 7.422], [1.63, 9.199, 11.69], [0.962, 0.732, 5.542], [3.552, 8.922, 13.76], [3.834, 0.779, 11.062], [2.977, 8.48, 12.322], [9.45, 2.54, 5.79], [2.49, 1.681, 7.279], [8.283, 6.034, 12.68], [7.912, 9.303, 6.067], [5.671, 9.007, 11.513], [6.41, 9.147, 10.08], [9.066, 6.73, 6.781], [6.798, 6.183, 11.932], [4.341, 6.862, 7.077], [4.889, 5.607, 6.172], [5.235, 8.028, 17.784], [9.337, 5.275, 6.099], [9.716, 3.728, 9.353], [4.128, 8.54, 11.164], [0.046, 7.358, 7.111], [2.346, 5.414, 10.444], [9.202, 4.703, 10.468], [7.828, 9.237, 7.701], [9.657, 8.27, 21.266], [9.269, 3.028, 17.164], [4.578, 6.536, 17.47], [0.27, -0.479, 20.987], [6.989, 6.52, 22.357], [5.838, 1.27, 22.796], [4.398, 1.268, 21.277], [3.029, 8.262, 22.739], [4.334, 8.466, 19.08], [0.585, 4.771, 22.802], [9.544, 4.452, 15.082], [5.838, 4.774, 22.796], [8.044, 2.232, 13.557], [9.165, 1.294, 19.093], [6.99, 3.021, 22.362], [3.028, 4.765, 22.75], [1.814, 8.184, 18.783], [0.271, 3.019, 20.99], [9.655, 1.271, 21.269], [2.718, 6.415, 18.594], [2.992, -0.481, 20.791], [5.518, 3.018, 20.981], [3.029, 1.261, 22.755], [1.572, 4.748, 18.873], [9.656, 4.771, 21.265], [4.045, 1.136, 18.789], [0.586, 1.268, 22.806], [6.78, 4.985, 15.983], [6.307, 2.79, 18.164], [7.266, -0.257, 14.638], [6.826, 7.941, 18.174], [5.361, 1.332, 17.074], [0.228, 1.218, 17.25], [7.0, 2.115, 15.817], [0.24, 4.71, 17.251], [5.519, 6.517, 20.971], [4.401, 4.767, 21.276], [2.995, 6.506, 20.791], [8.277, 1.274, 22.734], [8.249, 6.569, 18.678], [6.876, 7.589, 14.995], [4.098, 4.664, 19.131], [1.738, 6.516, 22.376], [1.736, 3.016, 22.382], [8.246, 3.02, 20.777], [1.633, 6.133, 16.802], [5.476, 4.584, 17.454], [8.245, -0.475, 20.777], [6.986, -0.479, 22.36], [9.491, 4.819, 19.055], [2.595, -0.435, 18.668], [8.277, 8.271, 22.727], [2.742, 2.982, 18.58], [1.471, 1.281, 19.009], [8.236, -0.55, 18.629], [2.993, 3.008, 20.798], [0.587, 8.268, 22.804], [4.402, 8.267, 21.268], [1.342, 3.02, 17.05], [1.738, -0.484, 22.378], [9.208, 6.363, 16.902], [0.274, 6.521, 20.982], [8.109, 3.185, 18.752], [5.838, 8.27, 22.79], [8.278, 4.774, 22.729], [9.304, 8.236, 19.189], [8.248, 6.518, 20.775], [6.549, 0.133, 18.055], [6.953, 5.036, 18.788], [5.516, -0.48, 20.975], [5.621, 9.114, 14.628], [8.175, 6.126, 15.163], [8.865, 2.733, 15.184], [4.847, 8.97, 16.552], [3.238, 9.943, 9.367], [9.374, -1.077, 14.772], [1.747, -0.092, 16.9], [6.504, 1.404, 14.201], [10.159, 1.527, 15.271], [1.853, 7.285, 14.887], [5.138, 2.752, 13.574], [3.442, 0.953, 13.317], [0.351, 8.32, 16.916], [4.105, 3.114, 16.998], [8.562, 3.42, 11.959], [9.406, -0.362, 17.081], [4.963, 0.625, 15.188]]}, "run_times": ["melt and quench of 2 cells with the learned potential PET-MAD, 64 runs (159 atoms): 2,038 to 5,096 s each on 4 vCPUs (AMD EPYC, Intel Xeon).", "r²SCAN relaxation, 122 runs (159 atoms): 91 to 1,051 s each on 16 vCPUs (AMD EPYC, Intel Xeon).", "HSE06 single point, 4 runs (159 atoms): 439 to 852 s each on 16 vCPUs (AMD EPYC, Intel Xeon)."]}